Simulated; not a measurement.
{"formula": "Ba6Y2Co4O15", "space_group": "P2/c", "property": "dielectric response", "method": {"name": "r²SCAN+U (U = 2.3 eV on Co) finite displacements for the vibrations and the Born charges, by forces and Berry phases, and PBEsol+U (U = 3.32 eV on Co) perturbation theory for the electronic permittivity, at 0 K, in its magnetic order", "program": "dft", "known_error": "In our tests on magnetic insulators, nearly all with a U, PBEsol's electronic permittivity on its own structures was typically 17% above the measured one (17 crystals, whose mean errors ran from 5 to 40%), and in CrN, where it stood in as it does here, both permittivities were about 35% above those of one measured film."}, "notes": ["The indices and the reflectance, at normal incidence, hold well below the gap and above the vibrations, and the polarisability is by Clausius and Mossotti's relation. A single permittivity is a mean over directions, and the single index and the reflectance follow from the mean electronic permittivity. The principal indices are listed lowest first, and the birefringence is their spread.", "Tensors have x along a and y in the plane of a and b, and a Born tensor is that of the atom at its site's listed position, with a row for each direction of the field. An element's sites are numbered in the structure's order.", "The listed frequencies are harmonic, at Γ and transverse, with each degenerate set given once. Stability away from Γ wasn't calculated.", "The remaining notes are on the crystal's structure and ground state.", "In our tests on oxides, the gap in r²SCAN with a U missed measured ones by 0.5 eV on average, and was about as often too wide as too narrow.", "r²SCAN+U can choose the wrong magnetic order, or give one to a crystal that really has none."], "caution": "Some of these results are doubtful; see the notes after them.", "structure": {"cell": {"a": 7.982, "b": 5.981, "c": 18.304, "beta": 90.97}, "sites": [["Ba", "2e", 0, 0.2089, 0.25], ["Ba", "2f", 0.5, 0.1707, 0.25], ["Ba", "4g", 0.0199, 0.2506, 0.5888], ["Ba", "4g", 0.4975, 0.2529, 0.9224], ["Y", "4g", 0.2456, 0.2469, 0.411], ["Co", "4g", 0.2338, 0.2789, 0.763], ["Co", "4g", 0.2464, 0.2467, 0.0637], ["O", "2e", 0, 0.6934, 0.25], ["O", "4g", 0.0422, 0.269, 0.1074], ["O", "4g", 0.2351, 0.0111, 0.5029], ["O", "4g", 0.2345, 0.484, 0.993], ["O", "4g", 0.2494, 0.0472, 0.8359], ["O", "4g", 0.2796, 0.4589, 0.3095], ["O", "4g", 0.3005, 0.1467, 0.6808], ["O", "4g", 0.4685, 0.2575, 0.0892]], "relaxed_in": "r²SCAN+U (U = 2.3 eV on Co)", "starting_structure": "a calculated one from the Materials Project"}, "values": {"static_permittivity": 21.8, "electronic_permittivity": 5.16, "ionic_permittivity": 16.6, "refractive_index": 2.27, "principal_refractive_indices": [2.243, 2.254, 2.319], "birefringence": 0.076, "reflectance_below_the_gap": 0.151, "electronic_polarisability_Å3_per_formula_unit": 60.6, "static_permittivity_tensor": [[22.0, 0, 1.8], [0, 22.1, 0], [1.8, 0, 21.2]], "electronic_permittivity_tensor": [[5.37, 0, -0.04], [0, 5.03, 0], [-0.04, 0, 5.09]], "born_charges_e": [{"site": "Ba1", "mean": 2.73, "tensor": [[2.15, 0, -0.22], [0, 2.93, 0], [0.19, 0, 3.11]]}, {"site": "Ba2", "mean": 2.84, "tensor": [[3.05, 0, -0.01], [0, 2.92, 0], [-0.33, 0, 2.56]]}, {"site": "Ba3", "mean": 2.62, "tensor": [[2.55, 0, -0.07], [-0.02, 2.55, -0.07], [0.12, -0.13, 2.76]]}, {"site": "Ba4", "mean": 2.76, "tensor": [[2.95, -0.14, -0.28], [-0.02, 2.5, 0.17], [-0.33, 0.28, 2.82]]}, {"site": "Y", "mean": 4.61, "tensor": [[4.61, -0.06, 0.38], [0.08, 4.62, -0.29], [-0.18, 0.21, 4.61]]}, {"site": "Co1", "mean": 2.67, "tensor": [[2.14, -0.04, -0.22], [0.09, 2.91, 0.8], [-0.15, 0.9, 2.97]]}, {"site": "Co2", "mean": 2.9, "tensor": [[4.09, 0.06, -0.25], [-0.03, 2.24, -0.1], [-0.16, -0.18, 2.37]]}, {"site": "O1", "mean": -1.96, "tensor": [[-2.66, 0, -0.1], [0, -1.61, 0], [-0.23, 0, -1.61]]}, {"site": "O2", "mean": -2.51, "tensor": [[-3.57, 0.01, 0.73], [0.11, -1.78, 0.01], [0.8, 0.08, -2.18]]}, {"site": "O3", "mean": -2.46, "tensor": [[-1.89, 0.12, 0.02], [0.04, -2.82, 0.79], [0.05, 0.54, -2.67]]}, {"site": "O4", "mean": -2.45, "tensor": [[-1.95, 0.05, -0.04], [0, -2.76, 0.72], [0.05, 0.58, -2.63]]}, {"site": "O5", "mean": -2.54, "tensor": [[-2.16, 0.14, -0.21], [-0.06, -2.78, 0.6], [0.05, 0.81, -2.67]]}, {"site": "O6", "mean": -2.57, "tensor": [[-1.86, 0.69, -0.42], [0.21, -3.34, 1.05], [-0.06, 0.95, -2.49]]}, {"site": "O7", "mean": -2.32, "tensor": [[-2.14, 0.54, 0.86], [0.34, -1.68, -0.33], [0.56, -0.44, -3.12]]}, {"site": "O8", "mean": -2.53, "tensor": [[-4.03, -0.06, -0.35], [-0.13, -1.78, 0.01], [-0.56, 0.1, -1.79]]}], "infrared_active_frequencies_cm-1": [42, 43, 48, 58, 67, 72, 75, 77, 79, 85, 86, 89, 105, 106, 108, 113, 115, 116, 116, 122, 123, 130, 131, 142, 145, 148, 153, 156, 171, 173, 176, 185, 188, 189, 204, 208, 214, 220, 222, 226, 227, 233, 235, 246, 246, 253, 258, 260, 268, 275, 278, 281, 283, 288, 291, 292, 295, 303, 306, 345, 359, 365, 385, 539, 546, 567, 568, 577, 580, 592, 619, 638, 681, 684, 695, 701, 707, 732], "permittivity_that_each_adds": [0.11, 0.01, 0.16, 0.09, 0.38, 0.2, 0.06, 0.55, 0.1, 0.09, 0.83, 0.65, 0.1, 0.08, 0.14, 0.15, 0.03, 0.2, 2.05, 1.73, 0.15, 0.1, 0.49, 0.0, 0.56, 0.03, 0.47, 0.06, 0.02, 0.04, 0.26, 0.0, 0.04, 0.08, 0.03, 1.59, 0.0, 0.05, 0.54, 0.05, 0.33, 0.01, 0.04, 0.27, 0.21, 0.25, 0.0, 0.46, 0.02, 0.07, 0.02, 0.22, 0.37, 0.29, 0.14, 0.06, 0.17, 0.06, 0.0, 0.0, 0.03, 0.03, 0.0, 0.12, 0.28, 0.02, 0.06, 0.3, 0.23, 0.0, 0.09, 0.13, 0.01, 0.01, 0.0, 0.0, 0.0, 0.0], "other_optical_frequencies_cm-1": [40, 49, 58, 64, 71, 74, 74, 77, 79, 79, 83, 85, 88, 91, 94, 96, 97, 107, 109, 111, 121, 121, 124, 125, 131, 132, 135, 136, 144, 144, 150, 153, 161, 167, 174, 181, 183, 201, 203, 204, 210, 218, 228, 229, 235, 240, 242, 246, 256, 261, 267, 268, 275, 286, 287, 295, 295, 301, 306, 313, 314, 346, 353, 366, 375, 382, 528, 530, 556, 556, 568, 569, 580, 593, 614, 634, 692, 701, 717, 726, 734], "highest_polar_longitudinal_frequency_cm-1": 733}, "ground_state": {"method": "r²SCAN+U", "program": "dft", "energy_above_hull_meV_per_atom": 0, "magnetic_order": "antiferromagnetic"}, "notes_on_the_results": {"notes": ["Perturbation theory here doesn't take r²SCAN with spin, so the electronic permittivity is PBEsol+U's, on the same structure. HSE06 gave no electronic permittivity. One of its runs stopped before its end. So PBEsol stood in for HSE06, with a U of 3.32 eV on Co. In our tests PBEsol+U's value was 8 to 34% above HSE06's in seven magnets, and 81% in one with a narrow gap, so it doesn't compare well with another crystal's in HSE06.", "Of the 16.6 that the ions add to the mean permittivity, 2.05 comes from the vibration at 116 cm⁻¹ (kinetic energy 45% Ba, 29% O, 14% Co and 12% Y), 1.73 from that at 122 cm⁻¹ (37% Ba, 36% O and 24% Co) and 1.59 from that at 208 cm⁻¹ (54% O and 41% Y). The lowest vibration that adds 0.1 or more is at 42 cm⁻¹ (63% Ba, 14% Y, 12% Co and 11% O), and adds 0.11. The polar vibrations' mean frequency, weighted by what each adds and taken over inverse squares, is 120 cm⁻¹.", "The lowest optical vibration's kinetic energy is 85% Ba, and the highest one's 98% O.", "The structure's symmetry forbids piezoelectricity.", "For comparison, the crystal was relaxed again and calculated wholly in PBEsol, with a U of 3.32 eV on Co. Its volume there is 2.4% smaller. Its gap on the k-mesh is then 1.42 eV. That gives a mean electronic permittivity of 5.23 and a static one of 23.6, with the lowest vibration at 39 cm⁻¹. That relaxation, and any run in PBEsol with phonons or Berry phases, count in this record's times, but not in its values."]}, "run_times": {"this_property": ["r²SCAN+U finite-difference Γ-point phonons with their ground state (108 atoms, 12 k-points, spin-polarised): 4.9 h on 16 vCPUs (AMD EPYC).", "r²SCAN+U single point with Berry-phase polarisation, 82 runs (108 atoms, 24 k-points, spin-polarised): 69 s to 12 min each on 16 vCPUs, summing to 7.4 h.", "HSE06 single point, unfinished (108 atoms, 4 k-points, spin-polarised): 5.0 h on 32 vCPUs (Intel Xeon).", "PBEsol+U single point, 4 runs (108 atoms, spin-polarised): from 24 s (6 k-points) to 78 s (24 k-points) on 16 vCPUs, summing to 3.2 min.", "PBEsol+U search for the lowest filling of the orbitals (108 atoms, 2 k-points, spin-polarised, light settings): 3.7 min on 16 vCPUs (AMD EPYC).", "PBEsol+U single point with band energies, 4 runs (108 atoms, 24 k-points, spin-polarised): from 4.5 min (bands at 32 k-points) to 8.3 min (bands at 39 k-points) on 16 vCPUs (Intel Xeon), summing to 28 min.", "PBEsol+U DFPT permittivity and Born charges with their ground state (108 atoms, 16 k-points, further k-points of its own for the field's response, spin-polarised): 7.9 min on 16 vCPUs (AMD EPYC).", "PBEsol+U relaxation (108 atoms, 6 k-points, spin-polarised, 6 steps): 75 s on 16 vCPUs (Intel Xeon).", "PBEsol+U DFPT Γ-point phonons, permittivity and Born charges with their ground state (108 atoms, 16 k-points, further k-points of its own for the field's response, spin-polarised): 4.0 h on 16 vCPUs (Intel Xeon).", "Together these used 432 vCPU-hours."]}}